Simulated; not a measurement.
{"formula": "C10H15NO", "space_group": "P2_1", "property": "band gap under pressure", "method": {"name": "r²SCAN+rVV10, from cells of slightly less and more volume with the shape and atoms relaxed, at 0 K", "program": "dft", "known_error": "In our tests of r²SCAN on nine mostly stiff crystals without moments, the gap's dE/d ln V was on average 1.0 eV from the measured one and its dE/dP 7 meV per GPa, though a soft crystal's error per GPa can be many times that."}, "notes": ["Its molecules, chains or layers are only weakly bound to one another, so the modulus, and any slope per GPa, is rough.", "The remaining notes are on the crystal's structure and ground state.", "In a crystal of molecules, the gap in r²SCAN+rVV10 was typically 35 to 45% narrower than by G₀W₀ in our tests."], "caution": "Some of these results are doubtful; see the notes after them.", "structure": {"cell": {"a": 6.5, "b": 7.009, "c": 9.467, "beta": 94.16}, "sites": [["C", "2a", 0.0502, 0, 0.3054], ["C", "2a", 0.0429, 0.4179, 0.8346], ["C", "2a", 0.1249, 0.5965, 0.6189], ["C", "2a", 0.1584, 0.5808, 0.9168], ["C", "2a", 0.1974, 0.261, 0.8056], ["C", "2a", 0.2235, 0.5277, 0.0612], ["C", "2a", 0.2782, 0.4824, 0.1812], ["C", "2a", 0.3345, 0.236, 0.5669], ["C", "2a", 0.3446, 0.6389, 0.8297], ["C", "2a", 0.3567, 0.3416, 0.7067], ["H", "2a", 0.0797, 0.8631, 0.1041], ["H", "2a", 0.0517, 0.7018, 0.9193], ["H", "2a", 0.1234, 0.8857, 0.3697], ["H", "2a", 0.1113, 0.7522, 0.6211], ["H", "2a", 0.1714, 0.1027, 0.2855], ["H", "2a", 0.1241, 0.5551, 0.5076], ["H", "2a", 0.1148, 0.1397, 0.7556], ["H", "2a", 0.1739, 0.248, 0.5234], ["H", "2a", 0.274, 0.2093, 0.905], ["H", "2a", 0.3309, 0.4395, 0.2867], ["H", "2a", 0.35, 0.7938, 0.8178], ["H", "2a", 0.3632, 0.0845, 0.5886], ["H", "2a", 0.4902, 0.5936, 0.8845], ["H", "2a", 0.5141, 0.3218, 0.7534], ["H", "2a", 0.4761, 0.6941, 0.5844], ["O", "2a", 0.4701, 0.3047, 0.4684], ["N", "2a", 0.3288, 0.5506, 0.689]], "relaxed_in": "r²SCAN+rVV10", "starting_structure": "a measured one from the Crystallography Open Database"}, "values": {"gap_slope_with_pressure_meV_per_GPa": 81.7, "gap_slope_with_log_volume_eV": -0.93, "least_direct_gap_slope_with_log_volume_eV": -0.6, "hydrostatic_bulk_modulus_GPa": 11.3}, "ground_state": {"method": "r²SCAN+rVV10", "program": "dft", "energy_above_hull_meV_per_atom": 213, "band_gap_eV": 4.78, "magnetic_order": "none"}, "notes_on_the_results": {"notes": ["With 2% less and more volume (steps of 0.02 in ln V), and the shape and atoms relaxed, the pressure changes by +0.25 and −0.20 GPa, which is a bulk modulus of 11.3 GPa. Each 1% of volume changes a by 0.62%, b by 0.20% and c by 0.15%, and the angles too.", "The r²SCAN+rVV10 gap changes by +16 meV when squeezed and by −21 meV when stretched, so dE/d ln V is −0.93 eV and dE/dP is 81.7 meV per GPa.", "The least direct gap changes by +12 meV when squeezed and by −12 meV when stretched, so its dE/d ln V is −0.60 eV and its dE/dP is 52.5 meV per GPa.", "A slope of under 1 eV in the volume is within the method's error, so even its sign is unsure.", "The remaining notes are on the crystal's structure and ground state.", "Its volume ends 9% smaller and its cell's a ends 7% shorter than in the measured structure from which it began. The calculation leaves out thermal and zero-point expansion."]}, "run_times": {"this_property": ["r²SCAN+rVV10 relaxation in a fixed cell, 9 runs (54 atoms, 96 k-points): from 32 s (3 steps) to 1.7 min (7 steps) on 16 vCPUs (Intel Xeon), summing to 9.3 min.", "r²SCAN+rVV10 single point with band energies, 3 runs (54 atoms, 24 k-points, bands at 38 k-points): 13 to 15 s each on 16 vCPUs, summing to 43 s.", "Together these used 2.7 vCPU-hours."]}}